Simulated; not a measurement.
{"formula": "Ta2FeNiSn2", "space_group": "I-42d", "property": "orbital make-up of the electronic states", "method": {"name": "r²SCAN, with Löwdin's projections of the states", "program": "our DFT code", "known_error": "In our tests on 61 crystals, our DFT code and VASP agreed within 0.05 eV on a centre and 1 point on a share nine times in ten, but another choice of orbitals often changes a share by 10 to 60% of itself, and typically moves a centre by 0.1 eV, or by 0.3 for an early metal's d and 0.7 for a metal's p."}, "notes": ["Our DFT code projects the states on free atoms' orbitals, made orthogonal by Löwdin's method, and our own script averages over energy, so counts and shares are approximate.", "A shell's centre is the mean energy of the middle 80% of its filled states, over all its element's atoms, and its marks are the means around their 10% and 90% points. Its count includes its share of the bonds, so a formally empty shell has one too.", "Energies are from the valence-band top, and states are counted down to −12 eV, or −17 for Ta 5d, Sn 5s and Sn 5p. A shell may have gaps between its marks, so its centre is a mean and needn't be a level. Weight in a distant band can pull a mark far out, and the centre too.", "The shares of the highest filled and the lowest empty state are means over any states that are degenerate with them. Those within 0.3 eV can differ, since a flatter band nearby can outweigh that state.", "The rest of the states lies in shells that aren't named, such as most elements' outer s, or in no orbital, as between the atoms. Most metals' empty p shells aren't projected on, so their neighbours' counts and shares take in part of that weight.", "These states are calculated without spin–orbit coupling, which would split Sn 5p and Ta 5d.", "The remaining notes are on the crystal's structure and ground state.", "In an intermetallic compound, boride, carbide or silicide of a transition metal, the gap in r²SCAN can be too wide as well as too narrow."], "values": {"filled_shells": {"Ta 5d": {"electrons_per_atom": 4.0, "centre_eV": -2.08, "lower_mark_eV": -5.3, "upper_mark_eV": -0.6}, "Fe 3d": {"electrons_per_atom": 7.0, "centre_eV": -1.28, "lower_mark_eV": -2.8, "upper_mark_eV": -0.3}, "Ni 3d": {"electrons_per_atom": 8.8, "centre_eV": -2.51, "lower_mark_eV": -3.6, "upper_mark_eV": -1.5}, "Sn 5s": {"electrons_per_atom": 1.3, "centre_eV": -8.03, "lower_mark_eV": -9.4, "upper_mark_eV": -4.4}, "Sn 5p": {"electrons_per_atom": 3.1, "centre_eV": -3.04, "lower_mark_eV": -5.3, "upper_mark_eV": -0.8}}, "shares_within_0.3_eV_of_the_valence_band_top_percent": {"Fe 3d": 55, "Ta 5d": 23, "Sn 5p": 11, "Ni 3d": 3, "the rest": 7}, "shares_within_0.3_eV_of_the_conduction_band_bottom_percent": {"Ta 5d": 49, "Ni 3d": 21, "Fe 3d": 17, "Sn 5p": 11, "the rest": 2}, "shares_of_the_highest_filled_state_percent": {"Fe 3d": 62, "Ta 5d": 16, "Sn 5p": 7, "Ni 3d": 4, "Sn 5s": 1, "the rest": 9}, "shares_of_the_lowest_empty_state_percent": {"Ta 5d": 46, "Ni 3d": 26, "Fe 3d": 17, "Sn 5p": 10, "the rest": 1}}, "structure": {"cell": {"a": 5.945, "c": 11.874}, "sites": [["Ta", "8d", 0.2392, 0.25, 0.125], ["Fe", "4a", 0, 0, 0], ["Ni", "4b", 0, 0, 0.5], ["Sn", "8d", 0.7466, 0.25, 0.125]], "relaxed_in": "r²SCAN", "starting_structure": "a calculated one from the Open Quantum Materials Database"}, "ground_state": {"method": "r²SCAN", "program": "our DFT code", "energy_above_hull_meV_per_atom": 0, "magnetic_order": "none"}, "run_times": {"this_property": ["Our DFT code, r²SCAN single point with density of states (12 atoms, 6×6×6 k-mesh, 11×11×11 k-mesh for the density of states): 44 s on 16 vCPUs (AMD EPYC)."]}}